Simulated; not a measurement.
{"formula": "Sr2Pb2HoCu3O8", "space_group": "P2_1/c", "property": "band gap", "method": {"name": "HSE06, without phonons or spin–orbit coupling, but for the values that name the coupling", "program": "our DFT code", "known_error": "In our tests on nine magnetic oxides of copper, HSE06's gap was always wider than the measured one, by 1.4 eV on average."}, "notes": ["Real 4f levels can lie within the gap, and absorb light below it.", "That is with the moments along c, and is only an estimate, since a magnet's band edges may be other states in the two methods.", "Coordinates of k are in the reciprocal axes of the conventional cell.", "The remaining notes are on the crystal's structure and ground state.", "Ho is calculated as trivalent, with its 4f electrons held in the core, so their moment and levels are left out. Its PAW file is pslibrary's, regenerated with an added f projector that was set by agreement with VASP.", "r²SCAN binds monovalent Cu in oxides too weakly against divalent Cu and the metal, by about 0.1 eV for each Cu atom in our test against measurement. So it makes Cu₂O unstable against CuO and Cu, though the real one is stable.", "The ground state's values with spin–orbit coupling are our DFT code's without it, plus the changes that VASP finds in r²SCAN, since our DFT code can't add it with our PAW files that hold 4f electrons in the core.", "r²SCAN can choose the wrong magnetic order, or give one to a crystal that really has none."], "caution": "The crystal's structure or ground state is in some doubt; see the notes after the results.", "values": {"band_gap_eV": 2.42, "gap_type": "indirect, but nearly direct", "valence_top_at": "zone-boundary point k = (0, 0.5, 0.5)", "conduction_bottom_at": "zone-boundary point k = (0.5, 0.5, −0.5)", "least_direct_gap_eV": 2.45, "least_direct_gap_at": "zone-boundary point k = (0, 0.5, 0.5)", "band_gap_with_spin_orbit_eV": 2.4, "sizes_of_the_largest_moments_within_atomic_spheres_μB": {"Cu": 0.68}}, "structure": {"cell": {"a": 15.704, "b": 5.412, "c": 5.372, "beta": 90.47}, "sites": [["Sr", "4e", 0.2196, 0.001, 0.0063], ["Pb", "4e", 0.3876, 0.0056, 0.4957], ["Ho", "2a", 0, 0, 0], ["Cu", "2b", 0.5, 0, 0], ["Cu", "4e", 0.1023, 0.5004, 0.0026], ["O", "4e", 0.0903, 0.7501, 0.2522], ["O", "4e", 0.092, 0.25, 0.2522], ["O", "4e", 0.2498, 0.5083, 0.0063], ["O", "4e", 0.3856, 0.0678, 0.0511]], "relaxed_in": "r²SCAN", "starting_structure": "a calculated one from the Open Quantum Materials Database"}, "ground_state": {"method": "r²SCAN", "program": "our DFT code", "energy_above_hull_meV_per_atom": 7, "band_gap_eV": 0.51, "band_gap_with_spin_orbit_eV": 0.49, "magnetic_order_without_4f_moments": "antiferromagnetic"}, "notes_on_the_results": {"notes": ["At their nearest, the two edges' k-points lie 0.20 Å⁻¹ apart.", "The gap with spin–orbit coupling is HSE06's, less the 0.02 eV that the coupling takes from the gap in VASP's r²SCAN on this structure.", "The coupling changes the ground state's gap by at most a third, and on average narrows its direct gaps by under a third of the least one, so the bands are taken not to be inverted by it.", "The remaining notes are on the crystal's structure and ground state.", "The ground state's band edges weren't searched for again with spin–orbit coupling, so its gap with that may be too wide."]}, "run_times": {"this_property": ["Our DFT code, HSE06 single point with band energies (32 atoms, 18 k-points, bands at 8 k-points, spin-polarised): 21 min on 16 vCPUs (AMD EPYC)."]}}